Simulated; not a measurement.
{"formula": "Ba3BN3", "space_group": "P4/mmm", "property": "shifts of the vibrations at Γ with pressure", "method": {"name": "harmonic modes at Γ, from force constants by perturbation theory in r²SCAN, in cells with 2% less and more volume, with the shape and atoms relaxed", "program": "The DFT code, with our own scripts for the modes and their slopes", "known_error": "In our tests on 14 insulators without moments, half of 62 measured slopes, all under 10 cm⁻¹ per GPa, were met within 0.4, and nine in ten within 1.1."}, "notes": ["A Grüneisen parameter is −d ln ν/d ln V, and a slope is that times the frequency over the bulk modulus, both at zero pressure and 0 K.", "A line whose frequency is imaginary or zero is given no shift.", "Under 50 cm⁻¹ neither a Grüneisen parameter nor a slope counts as a value, since a small error in the forces can change them much.", "In our tests, two codes' Grüneisen parameters differed by up to 0.15 for lines above 170 cm⁻¹, and mostly by up to 0.4 for those from 90 to 150, and none under 90 was compared. For a line near 90 cm⁻¹ that pressure softens fast, they were −5.9 and −4.4.", "Polar modes are taken at their transverse frequencies.", "A negative frequency is an imaginary one."], "caution": "Some of these results are doubtful; see the notes after them.", "values": {"highest_mode_slope_cm-1_per_GPa": null, "highest_mode_gruneisen_parameter": null, "least_gruneisen_parameter_of_modes_from_50_cm-1": null, "modes": [{"frequency_cm-1": -122, "symmetry": "Eu", "allowed_in": "infrared", "gruneisen_parameter": null, "slope_cm-1_per_GPa": null, "kinetic_energy_and_motion": "N 95%"}, {"frequency_cm-1": 43, "symmetry": "Eg", "allowed_in": "Raman", "gruneisen_parameter": null, "slope_cm-1_per_GPa": null, "kinetic_energy_and_motion": "Ba 90%"}, {"frequency_cm-1": 77, "symmetry": "Eu", "allowed_in": "infrared", "gruneisen_parameter": null, "slope_cm-1_per_GPa": null, "kinetic_energy_and_motion": "Ba 92%"}, {"frequency_cm-1": 102, "symmetry": "A2u", "allowed_in": "infrared", "gruneisen_parameter": null, "slope_cm-1_per_GPa": null, "kinetic_energy_and_motion": "Ba 85%"}, {"frequency_cm-1": 139, "symmetry": "A2u", "allowed_in": "infrared", "gruneisen_parameter": null, "slope_cm-1_per_GPa": null, "kinetic_energy_and_motion": "N 55%, Ba 24%, B 21%; shifts BN₂ groups"}, {"frequency_cm-1": 146, "symmetry": "Eg", "allowed_in": "Raman", "gruneisen_parameter": null, "slope_cm-1_per_GPa": null, "kinetic_energy_and_motion": "N 90%; turns BN₂ groups"}, {"frequency_cm-1": 155, "symmetry": "Eu", "allowed_in": "infrared", "gruneisen_parameter": null, "slope_cm-1_per_GPa": null, "kinetic_energy_and_motion": "N 65%, B 20%; shifts BN₂ groups"}, {"frequency_cm-1": 158, "symmetry": "A1g", "allowed_in": "Raman", "gruneisen_parameter": null, "slope_cm-1_per_GPa": null, "kinetic_energy_and_motion": "Ba 100%"}, {"frequency_cm-1": 381, "symmetry": "A2u", "allowed_in": "infrared", "gruneisen_parameter": null, "slope_cm-1_per_GPa": null, "kinetic_energy_and_motion": "N 97%"}, {"frequency_cm-1": 600, "symmetry": "Eu", "allowed_in": "infrared", "gruneisen_parameter": null, "slope_cm-1_per_GPa": null, "kinetic_energy_and_motion": "B 76%, N 24%; bends BN₂ groups"}, {"frequency_cm-1": 1015, "symmetry": "A1g", "allowed_in": "Raman", "gruneisen_parameter": null, "slope_cm-1_per_GPa": null, "kinetic_energy_and_motion": "N 100%; stretches B–N symmetrically"}, {"frequency_cm-1": 1665, "symmetry": "A2u", "allowed_in": "infrared", "gruneisen_parameter": null, "slope_cm-1_per_GPa": null, "kinetic_energy_and_motion": "B 72%, N 28%; stretches B–N antisymmetrically"}], "bulk_modulus_GPa": 61, "percent_change_of_axes_for_1_percent_of_volume": {"a": 0.39, "c": 0.22}}, "structure": {"cell": {"a": 4.127, "c": 8.67}, "sites": [["Ba", "1a", 0, 0, 0], ["Ba", "2h", 0.5, 0.5, 0.29], ["B", "1b", 0, 0, 0.5], ["N", "1c", 0.5, 0.5, 0], ["N", "2g", 0, 0, 0.3439]], "relaxed_in": "r²SCAN", "starting_structure": "a calculated one from the Open Quantum Materials Database"}, "ground_state": {"method": "r²SCAN", "program": "dft", "energy_above_hull_meV_per_atom": 8, "magnetic_order": "none"}, "notes_on_the_results": {"notes": ["An imaginary frequency means that in r²SCAN the crystal would distort along that vibration. Moving the atoms along the vibration at 122i cm⁻¹ would lower the space group to Amm2 or Pmm2, or further, depending on how its components are combined.", "No shift counts as a value, since the structure is unstable as calculated.", "Its harmonic spectrum, by frozen waves, has a mode of 129i cm⁻¹ at Z, so the crystal may distort at 0 K, and all of this is for the undistorted structure.", "The remaining notes are on the crystal's structure and ground state.", "At its size, the gap in r²SCAN is typically 20 to 40% too narrow, by our tests, and can be under half the real one."]}, "run_times": {"this_property": ["r²SCAN relaxation in a fixed cell, 5 runs (7 atoms, 294 k-points): from 9 s (1 step) to 20 s (4 steps) on 4 vCPUs (AMD EPYC), summing to 67 s.", "r²SCAN DFPT Γ-point phonons with their ground state, 3 runs (7 atoms, 144 k-points): 21 to 28 s each on 16 vCPUs (Intel Xeon), summing to 70 s.", "Together these used 23 vCPU-minutes."]}}